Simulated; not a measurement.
{"subject": "Segregation of Si in place of Ir to the coincidence interface of IrAl(110) with O-terminated α-quartz SiO2(0001)", "series": ["Guests in place of Ir at the coincidence interface of IrAl(110) with O-terminated α-quartz SiO2(0001), in which the guest changes", "Si in place of Ir at the interfaces of IrAl (CsCl type), in which the other material or the faces that meet changes"], "method": "Plane-wave PAW r²SCAN, at a cutoff of 570 eV, with no spin–orbit coupling, zero-point energy or entropy. The periodic cell has 228 sites and one guest for every 1.27 nm² of the interface, 8.5 Å from its images. Its size is fixed, and its second interface, whose atoms are held, is 12.9 Å away across the IrAl. The learned potential PET-MAD proposed forms at the interface from 61 starts. r²SCAN relaxed 4 of those forms, mostly the likeliest to be lowest. The perfect crystal, in a cell of 128 sites, was searched likewise. Throughout, the perfect crystal included, the guest replaces one Ir atom. It may prefer another sort of site, which isn't compared here. A guest beside a vacancy wasn't tried, and a large one may lie lower there. Nor was it tried on the sites of the SiO2 or inside that, where it may lie lower. Relaxations ran to 0.015 eV/Å, looser than the program's default, on 3 k-points with a Gaussian smearing of 0.25 eV. Each energy is a single point on 19 k-points, at a smearing of 0.15 eV, with a search for lower electronic states, extrapolated to no smearing. In those the program solves a few k-points and interpolates to the rest, which isn't its default, and the search's trials take a coarser mesh. The other cells' meshes are about as dense. The other methods are such single points on r²SCAN's lowest structures, scaled to their own volume of IrAl: PBEsol (510 eV, lengths × 0.9984) and RPBE (510 eV, lengths × 1.0128). Neighbours are an element's atoms up to 1.25 times as far as its nearest. A segregation energy is a form's energy less that of the guest's lowest form in the perfect crystal, so a negative one means that the interface binds it. Whether the guest would dissolve or precipitate isn't tested.", "known_errors": "In our tests on 6 cases at interfaces, twice the area moved the lowest segregation energy by 0.04 eV on average (8% of the mean size, and at most 0.11 eV), and the change in the work of separation by 0.07 eV on average (8% of the mean size, and at most 0.18 eV). Harder searches on other potentials found a form over 0.05 eV lower, in the bulk or at the interface, in none of 20 random cases, and on the faces in 4 of 20. None of those tests had a compound wire or SiO2. Perfect IrAl is barely stable against vacancies, and in r²SCAN slightly unstable. ", "lab_check": "Too few measurements could be compared to pass or fail our segregation energies at interfaces. Against the only one, a loosely measured enthalpy at Al's interface with Al₂O₃, r²SCAN bound the guest too weakly, by 57% of the measured size.", "clean_interface": {"method": "r²SCAN", "surface_cells_of_wire_and_partner": [10, 6], "angle_between_their_shortest_lattice_vectors_deg": 0.0, "wire_strain_percent": 0, "partner_principal_strains_percent": [1.4, -0.6], "wire_thickness_A": 12.9, "partner_thickness_A": 11.5, "wire_atoms_in_a_full_layer": 20, "wire_atoms_added_at_the_interface": 6, "wires_outer_layers": [{"atoms": 6, "spacing_from_the_partners_first_layer_A": 0.51}, {"atoms": 20, "spacing_from_the_partners_first_layer_A": 2.4}], "pairs_across_the_interface": {"Al-O": {"shortest_A": 1.7, "within_2.24_A": {"pairs_per_nm2": 14.2, "mean_A": 1.84}}, "Al-Si": {"shortest_A": 3.0}, "Ir-O": {"shortest_A": 3.05}, "Ir-Si": {"shortest_A": 4.02}}, "work_of_separation_J_m2": 6.38, "parted_face": "The faces keep the interface's own arrangement or number of atoms, so they aren't both perfect.", "work_of_adhesion_against_a_perfect_face_J_m2": 5.23, "work_of_parting_one_layer_within_the_wire_J_m2": 3.75, "bonds_that_the_partners_bare_face_formed_A": {"O-O": [1.61, 1.61, 1.61, 1.61, 1.62, 1.62]}, "partner": "Every layer of it has distorted, by 0.19 to 1.0 Å.", "found_by": "learned potentials' searches over translations and the number of the wire's formula units, with the lowest forms relaxed in r²SCAN. The orientation and termination were chosen, and the interface was kept sharp.", "antisites": "The clean interface already has Ir on sites of the crystal's Al (1.3 to 1.4 Å from the plane). Sites here are named by their atoms in the clean cell. So a guest or vacancy in such an atom's place is really on the other sublattice, and its binding includes that antisite's removal, while the other element in its place restores the crystal's order."}, "doubts": ["Some of these results are doubtful; see the notes after them."], "in_the_perfect_crystal": [{"form": "in place of Ir", "r²SCAN": {"site_without_the_guest": {"neighbours": "8 Al at a mean 2.59 Å and 6 Ir at a mean 2.99 Å", "Voronoi_volume_A3": 13.4}, "guest_to_neighbours_A": {"Al": [2.61, 2.61, 2.61, 2.61, 2.61, 2.61, 2.61, 2.61], "Ir": [2.97, 2.97, 2.98, 2.98, 2.98, 2.99]}, "guest_Voronoi_volume_A3": 13.6, "largest_move_of_the_host_A": 0.02, "guest_Bader_charge_e": -0.89}}], "at_the_interface": [{"form": "in place of Ir, 1.4 Å from the plane (the roomiest site)", "such_places_per_nm2": 0.79, "r²SCAN": {"site_without_the_guest": {"neighbours": "6 Ir at a mean 2.70 Å, 5 Al at a mean 2.92 Å and 4 O at a mean 3.81 Å", "Voronoi_volume_A3": 17.8}, "guest_to_neighbours_A": {"Ir": [2.5, 2.51, 2.52, 2.54, 2.57, 2.58], "Al": [2.94, 2.98, 3.02, 3.06, 3.12]}, "guest_Voronoi_volume_A3": 16.9, "largest_move_of_the_host_A": 0.2, "guest_Bader_charge_e": 0.84, "segregation_energy_eV": -6.11}}, {"form": "in place of Ir, 1.3 Å from the plane", "such_places_per_nm2": 0.79, "r²SCAN": {"site_without_the_guest": {"neighbours": "2 Al at a mean 2.51 Å, 7 Ir at a mean 2.73 Å and 2 O at a mean 3.41 Å", "Voronoi_volume_A3": 15.0}, "guest_off_that_site_A": 0.32, "guest_to_neighbours_A": {"Ir": [2.45, 2.5, 2.58, 2.59, 2.61, 2.68, 2.86], "Al": [2.94, 3.03, 3.12, 3.37], "O": [3.24]}, "guest_Voronoi_volume_A3": 16.5, "largest_move_of_the_host_A": 2.13, "guest_Bader_charge_e": 0.9, "segregation_energy_eV": -5.49}}, {"form": "in place of Ir, 1.3 Å from the plane", "such_places_per_nm2": 0.79, "r²SCAN": {"site_without_the_guest": {"neighbours": "7 Ir at a mean 2.74 Å, 5 Al at a mean 3.06 Å and 3 O at a mean 3.69 Å", "Voronoi_volume_A3": 17.7}, "guest_off_that_site_A": 0.41, "guest_to_neighbours_A": {"Ir": [2.49, 2.49, 2.53, 2.57, 2.57, 2.62], "Al": [2.9, 2.98, 3.08, 3.21, 3.55]}, "guest_Voronoi_volume_A3": 16.9, "largest_move_of_the_host_A": 0.3, "guest_Bader_charge_e": 0.91, "segregation_energy_eV": -5.33}}, {"form": "in place of Ir, 1.8 Å from the plane (the tightest site)", "such_places_per_nm2": 0.79, "r²SCAN": {"site_without_the_guest": {"neighbours": "6 Al at a mean 2.53 Å, 5 Ir at a mean 2.91 Å and 3 O at a mean 3.62 Å", "Voronoi_volume_A3": 14.4}, "guest_off_that_site_A": 0.41, "guest_to_neighbours_A": {"Ir": [2.29, 2.37, 2.65], "Al": [2.48, 2.54, 2.55, 2.73, 2.89]}, "guest_Voronoi_volume_A3": 15.4, "largest_move_of_the_host_A": 0.71, "guest_Bader_charge_e": 0.58, "segregation_energy_eV": -2.91}}], "lowest_form": {"segregation_energy_eV": {"r²SCAN": -6.11, "PBEsol": -5.6, "RPBE": -5.31}, "agreement": "The methods agree on the sign. In r²SCAN, PBEsol and RPBE the interface binds the guest. They span 0.80 eV, or 13% of the largest."}, "cohesion": {"method": "The cell is parted between its two materials by 13 Å of vacuum, with a dipole correction, and relaxed. The change in the work of separation is the guest's energy on the faces less that in its lowest form at the interface (Rice and Wang's measure), so a positive one strengthens it and a negative one embrittles it. This is ideal brittle parting, with no plasticity, and it matters only as far as the guest gathers there. r²SCAN relaxed 4 of the potential's forms on the faces. The two materials stay joined at the cell's second interface.", "lab_check": "This sort missed its lab check, of the sign of a guest's effect on adhesion. With the guest in the lowest form that counted on either face, r²SCAN (in some cases r²SCAN+rVV10) had the right sign in 12 of 13 cases where it lowers a measured adhesion, and in 6 of 11 where it raises one (3 of 11 before we found values on oxides' faces unsound, and stopped counting them). With the guest kept on the wire's face those were 9 of 13 and 9 of 11. Most of the measurements are loose, and a bare face can be far more reactive than a real one.", "doubts": ["The bare oxygen-rich face is far more reactive than a real one, and the lowest way of pairing its oxygens wasn't searched for.", "Some of these results are doubtful; see the notes after them."], "with_the_guest_on_the_face_of_the_wire": {"form": "in place of Ir, 2.2 Å beneath the outermost plane of the face of IrAl", "r²SCAN": {"site_without_the_guest": {"neighbours": "3 Al at a mean 2.66 Å and 6 Ir at a mean 2.74 Å"}, "guest_off_that_site_A": 0.4, "guest_to_neighbours_A": {"Ir": [2.47, 2.48, 2.5, 2.54, 2.56, 2.66], "Al": [2.85, 2.91, 2.92, 3.02, 3.08]}, "guest_Voronoi_volume_A3": 17.9, "largest_move_of_the_host_A": 0.26, "guest_Bader_charge_e": 0.91, "change_in_work_function_eV": -0.03, "segregation_energy_eV": -4.93}, "change_in_work_of_separation_eV_per_guest": {"r²SCAN": 1.18, "PBEsol": 1.11, "RPBE": 1.08}, "at_this_coverage": {"r²SCAN": {"J_m2": 0.15, "percent_of_the_clean_work": 2.3}}, "agreement": "The methods agree on the sign. In r²SCAN, PBEsol and RPBE it raises the work of this parting, which may not be the easiest. They span 0.10 eV, or 8% of the largest."}, "with_the_guest_on_the_face_of_the_other_material": "No value is given. That parting may be the easier one.", "notes_on_the_results": {"doubts": ["A form on the faces that relaxed about 0.2 eV lower isn't counted, since in it the guest and another defect lie apart.", "The clean IrAl parts more easily within itself, so this isn't where the joint would break, and its own atoms may also gain by staying on the other face.", "So its faces are metastable, and the value of a guest that disturbs them is unsure by up to about 1.8 eV."]}}, "structure": {"about": "The lowest form at the interface, relaxed in r²SCAN, in Å, from the guest outwards. The interface is normal to z.", "cell": [[0.0, 8.467, 0.0], [-14.968, 0.0, 0.0], [-0.551, -0.964, 24.381]], "atoms": "Si 0.00 0.00 0.00; Ir -1.50 2.00 -0.03; Ir 1.48 2.02 0.01; Ir -1.46 -0.06 -2.05; Ir -1.46 -2.07 0.14; Ir 1.48 -2.10 -0.05; Ir 1.49 -0.05 -2.10; Al 0.00 2.10 -2.05; Al -0.03 -2.20 -2.01; Al -2.90 -0.02 0.86; Al 0.38 -2.21 2.08; Al 3.04 -0.20 0.64; O 2.86 0.33 2.47; O 1.03 -1.36 3.42; O -2.80 0.66 2.60; Al -0.08 4.06 0.60; Al 0.00 -0.06 -4.13; Al 2.97 2.05 -2.03; Al -3.00 2.06 -2.00; Al -2.98 -2.15 -1.96; Al 3.01 -2.16 -2.07; Al 3.18 2.06 2.04; Si 2.08 -0.23 3.83; Al -2.77 2.59 2.34; O 0.17 -3.96 2.47; O -1.52 2.80 3.53; O 1.32 1.04 4.46; Ir -1.50 2.04 -4.16; Ir -4.51 1.88 0.09; Ir 4.44 2.04 -0.04; Ir 1.50 2.05 -4.19; Ir -4.48 -1.99 0.05; Ir 1.49 4.19 -2.08; Ir -1.51 4.21 -2.05; Ir -1.49 -2.17 -4.16; Ir -4.48 -0.05 -2.06; Ir 4.47 -0.06 -2.12; Ir 1.50 -2.19 -4.18; Ir 4.52 -2.17 -0.01; Si -3.07 -0.25 3.97; Al -3.01 -0.06 -4.11; Al 2.99 -0.07 -4.17; Al 2.96 -4.23 0.08; Ir -3.10 4.16 0.36; O -1.78 -0.68 4.89; Al -3.75 -2.91 2.29; O -3.74 -1.61 3.45; Si -0.49 3.95 3.89; O -1.22 -3.20 4.49; O 3.75 2.95 3.38; Al -0.01 4.17 -4.13; O 3.21 -0.71 4.87; Al 5.95 -0.02 0.06; O 0.65 3.49 4.94; Si -1.30 -2.05 5.62; Si 1.20 2.13 5.65; Al -6.19 -0.18 0.77; O -3.95 0.78 4.86; Ir -1.50 -0.06 -6.25; Ir 1.50 -0.08 -6.27; Ir -4.48 2.05 -4.17; Ir 4.48 2.05 -4.19; Ir 4.49 4.18 -2.09; Ir -4.48 4.19 -2.10; Ir -4.48 -2.19 -4.17; O -3.92 4.05 3.29; Ir 4.49 -2.19 -4.19; O 0.15 -1.83 6.30; Al -2.98 4.17 -4.12; Al 2.99 4.17 -4.14; Al -5.95 2.05 -2.02; Al 0.01 2.06 -6.30; Al 5.98 2.07 -2.07; Al -5.97 -2.16 -2.03; Al 0.00 -2.19 -6.31; O 4.09 -3.09 4.32; Al 6.01 -2.20 -2.02; Al 6.01 -2.22 2.00; Al -6.26 2.18 2.06; O 0.16 1.61 6.78; O -6.53 0.37 2.55; Si 3.78 -2.07 5.54; Ir -5.80 4.19 0.38; Al -5.96 -0.07 -4.11; O 2.64 2.36 6.32; Al 6.03 3.99 0.61; Al -3.00 2.06 -6.30; Al -2.98 -2.18 -6.27; Al 5.99 -0.07 -4.13; Al 2.98 2.05 -6.31; Al 3.01 -2.19 -6.31; O -2.42 2.05 6.61; O 6.43 -1.24 3.32; Si 4.84 4.05 3.78; O 5.75 -3.95 2.46; Si -3.92 1.83 6.08; O 2.65 -2.67 6.53; O -2.33 -2.54 6.78; Ir -1.49 4.16 -6.24; Ir -4.48 -0.07 -6.23; Ir 1.50 4.17 -6.27; Ir 4.49 -0.06 -6.27; O -6.20 2.82 3.64; Ir -7.46 2.03 -0.06; Ir 7.47 -0.07 -2.08; Si -5.19 3.84 4.32; Ir -7.46 -2.23 0.01; Si 1.27 -2.38 7.32; Si -1.20 1.80 7.62; O -4.51 3.27 5.66; O 6.61 1.12 4.36; O -5.95 -3.24 4.63; O -6.58 -0.70 5.00; O -4.82 -1.82 6.54; Al -0.01 -0.06 -8.33; O 5.13 -1.79 6.37; Al -5.99 4.17 -4.12; Al 6.01 4.17 -4.12; Si -7.50 -0.13 3.80; Si 3.79 1.80 7.31; O 5.87 3.56 4.93; O 5.19 1.60 6.53; O -1.53 0.47 8.48; O 3.39 0.36 7.93; Si -6.18 -2.07 5.73; O 1.46 -1.28 8.49; Si 6.36 2.16 5.57; Ir -1.50 2.08 -8.35; Ir 1.52 2.03 -8.36; Ir -4.49 4.17 -6.23; Ir 4.49 4.15 -6.26; Si -3.72 -2.32 7.58; Ir -1.48 -2.20 -8.36; Ir 1.50 -2.20 -8.39; Ir 7.49 2.03 -4.17; Ir 7.52 4.17 -2.07; Ir 7.49 -2.18 -4.17; O -4.91 1.30 7.24; O 0.83 -3.78 7.99; Al -5.98 2.05 -6.27; Al -2.98 -0.08 -8.40; Al 5.99 2.05 -6.29; Al -5.98 -2.18 -6.28; Al 5.98 -2.18 -6.29; Al 3.00 -0.09 -8.47; O -1.10 3.05 8.64; Al 0.03 4.13 -8.45; Si 2.46 -0.19 9.13; O -3.56 -1.19 8.71; Ir -4.47 -2.17 -8.31; Ir -4.49 2.04 -8.36; Ir 4.49 2.03 -8.39; Ir 4.49 -2.19 -8.36; Ir 7.48 -0.07 -6.24; Al -3.00 4.18 -8.32; O 3.96 2.83 8.54; Si -2.62 -0.15 9.49; Al 3.03 4.16 -8.41; O 1.66 1.05 9.76; Si 6.18 -2.36 7.46; O -7.26 2.38 6.43; O -4.21 -3.68 8.33; Si -6.37 1.85 7.66; Si -0.04 -4.34 9.23; Al -5.98 -0.06 -8.32; O -7.33 -2.51 6.78; Al 6.00 -0.09 -8.38; O -0.84 -3.11 9.90; Ir -1.43 0.13 -10.33; Ir 1.35 0.13 -10.35; O 5.74 -3.82 8.00; Ir 7.48 4.17 -6.24; Al 0.03 -2.31 -10.51; O -3.60 0.99 10.11; O 6.24 -1.38 8.75; O 3.32 -0.86 10.31; O -1.90 -0.89 10.71; O 0.89 3.43 10.34; O -7.11 0.60 8.33; O 3.87 -3.33 9.81; Al -5.97 4.14 -8.35; Al 6.00 4.17 -8.37; O -6.19 3.05 8.73; Si 1.05 1.94 10.95; Al -3.08 2.04 -10.59; Si 4.83 -4.45 9.18; Ir -4.55 0.05 -10.33; Al 3.03 1.96 -10.71; Ir -1.63 4.32 -10.34; Ir 1.61 4.23 -10.40; Al 2.94 -2.09 -10.78; Ir 4.60 -0.02 -10.39; Ir 7.48 2.05 -8.33; Ir 7.48 -2.19 -8.35; Si -1.47 -2.37 11.17; O -0.33 1.31 11.44; Al -0.37 2.23 -11.32; Si -5.22 -4.33 9.41; Si 7.03 -0.18 9.45; Si 3.53 -2.30 11.01; O 6.02 0.83 10.19; Al -3.25 -1.99 -11.29; O -4.33 3.43 10.57; O 0.10 -1.23 -11.93; Ir -4.45 4.41 -10.31; Si -3.88 2.07 11.25; Ir 4.61 4.40 -10.35; Al -6.01 -2.15 -10.46; O -6.18 -3.23 10.09; Al 5.95 2.08 -10.55; O 5.78 3.45 10.36; O 2.29 -2.80 11.87; O -2.70 -3.20 11.77; O -2.09 2.97 -12.03; O -6.88 -0.74 10.56; O 2.55 2.99 -12.09; Ir 7.57 0.16 -10.33; Al -6.04 2.20 -11.13; Si 5.97 2.09 11.21; Al 6.23 -2.10 -11.11; O -4.45 2.58 -12.00; Si -6.41 -2.11 11.23; O 4.79 -2.12 12.05; O -5.05 -1.96 12.11; Ir 7.52 4.27 -10.32; O 5.34 2.80 -12.09; O -6.97 -1.61 -12.00; O -7.61 2.18 12.08"}, "notes_on_the_results": {"doubts": ["In r²SCAN, at the interface, the cell without the guest is magnetic, which may be an artefact."]}, "run_times": ["relaxations with the learned potential PET-MAD, which propose the guest's sites, 3 runs (128 to 228 atoms): 85 to 755 s each on 16 vCPUs (AMD EPYC, Intel Xeon).", "r²SCAN relaxation, 2 runs (128 atoms): 139 to 218 s each on 8 vCPUs (AMD EPYC).", "r²SCAN single point, with a search for lower electronic states, in the DFT code (128 atoms): 34 s on one H200.", "r²SCAN single point, with a search for lower electronic states, in the DFT code (128 atoms): 372 s on 16 vCPUs (AMD EPYC).", "PBEsol stresses of the perfect crystal, for its lattice, in the DFT code (2 atoms): 8 s on 16 vCPUs (AMD EPYC).", "PBEsol single point, with a search for lower electronic states, in the DFT code, 2 runs (128 atoms): 143 to 162 s each on 16 vCPUs (AMD EPYC, Intel Xeon).", "RPBE stresses of the perfect crystal, for its lattice, in the DFT code (2 atoms): 8 s on 16 vCPUs (AMD EPYC).", "RPBE single point, with a search for lower electronic states, in the DFT code (128 atoms): 184 s on 16 vCPUs (Intel Xeon).", "RPBE single point, with a search for lower electronic states, in the DFT code (128 atoms): 27 s on one H200.", "r²SCAN relaxation, 3 runs (228 atoms): 25 to 26 s each on one H100.", "r²SCAN relaxation, 12 runs (228 atoms): 335 to 1,344 s each on 16 vCPUs (AMD EPYC, AMD EPYC 9755, Intel Xeon, Intel Xeon Platinum 8375C).", "r²SCAN single point, with a search for lower electronic states, in the DFT code, 3 runs (228 atoms): 132 to 271 s each on one H100.", "r²SCAN single point, with a search for lower electronic states, in the DFT code, 4 runs (228 atoms): 767 to 968 s each on 32 vCPUs (AMD EPYC, Intel Xeon).", "PBEsol single point, with a search for lower electronic states, in the DFT code (228 atoms): 363 s on 32 vCPUs (Intel Xeon).", "PBEsol single point, with a search for lower electronic states, in the DFT code, 3 runs (228 atoms): 33 to 62 s each on one H100.", "RPBE single point, with a search for lower electronic states, in the DFT code (228 atoms): 1,431 s on 32 vCPUs (Intel Xeon).", "RPBE single point, with a search for lower electronic states, in the DFT code, 3 runs (228 atoms): 39 to 80 s each on one H100.", "r²SCAN single point, with a search for lower electronic states, in the DFT code, in which at least one calculation stopped for want of memory (228 atoms): 1,322 s on 32 vCPUs (AMD EPYC)."]}